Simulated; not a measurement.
{"formula": "YVF6", "space_group": "Fm-3m", "property": "electronic permittivity and Born charges", "method": {"name": "HSE06 perturbation theory, with the ions held, on the structure from r²SCAN+U (U = 1 eV on V), in its magnetic order and averaged over that order's domains", "program": "dft", "known_error": "In our tests of HSE06 on 15 magnetic insulators, beside four in which it gave no value or didn't finish, the electronic permittivity was typically 6% from the measured one, and no crystal's mean error was much over 10%, except in two compounds of Eu, whose values were 20 and 51% too high."}, "notes": ["The indices and the reflectance, at normal incidence, hold well below the gap and above the vibrations, and the polarisability is by Clausius and Mossotti's relation.", "Tensors have x along a and y in the plane of a and b, and a Born tensor is that of the atom at its site's listed position, with a row for each direction of the field.", "The structure's stability wasn't tested in HSE06.", "The remaining notes are on the crystal's structure and ground state.", "In our tests on five chlorides and bromides, the gap in r²SCAN with a U was up to 1.5 eV too narrow. We have tested no fluoride, whose gap may be several eV too narrow.", "r²SCAN+U can choose the wrong magnetic order, or give one to a crystal that really has none."], "caution": "The crystal's structure or ground state is in some doubt; see the notes after the results.", "values": {"electronic_permittivity": 2.02, "refractive_index": 1.42, "principal_refractive_indices": [1.42, 1.42, 1.42], "birefringence": 0.0, "reflectance_below_the_gap": 0.03, "electronic_polarisability_Å3_per_formula_unit": 8.39, "electronic_permittivity_tensor": [[2.02, 0, 0], [0, 2.02, 0], [0, 0, 2.02]], "born_charges_e": [{"site": "Y", "mean": 3.88}, {"site": "V", "mean": 3.51}, {"site": "F", "mean": -1.23, "tensor": [[-2.46, 0, 0], [0, -0.62, 0], [0, 0, -0.62]]}]}, "structure": {"cell": {"a": 8.222}, "sites": [["Y", "4a", 0, 0, 0], ["V", "4b", 0.5, 0.5, 0.5], ["F", "24e", 0.2641, 0, 0]], "relaxed_in": "r²SCAN+U (U = 1 eV on V)", "starting_structure": "a calculated one from the Open Quantum Materials Database"}, "ground_state": {"method": "r²SCAN+U", "program": "dft", "energy_above_hull_meV_per_atom": 53, "magnetic_order": "ferromagnetic", "kind_of_order_is_decided_in_this_method": false}, "notes_on_the_results": {"notes": ["The remaining notes are on the crystal's structure and ground state.", "The magnetic order is undecided, since the lowest states are too close to rank with confidence.", "The gap depends on the order: in r²SCAN+U and on the same k-points, another state, with opposed spins and no net moment, has a gap that is 0.12 eV wider."]}, "run_times": {"this_property": ["HSE06 single point (8 atoms, 3×3×3 k-mesh, spin-polarised): 17 s on 16 vCPUs (AMD EPYC).", "HSE06 DFPT permittivity and Born charges with their ground state (8 atoms, 3×3×3 k-mesh, further k-points of its own for the field's response, spin-polarised): 72 s on 16 vCPUs (AMD EPYC).", "Together these used 24 vCPU-minutes."]}}